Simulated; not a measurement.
{"formula": "WCo2Ni6", "space_group": "C2/m", "property": "orbital make-up of the electronic states", "method": {"name": "r²SCAN, with Löwdin's projections of the states", "program": "our DFT code", "known_error": "In our tests on 61 crystals, our DFT code and VASP agreed within 0.05 eV on a centre and 1 point on a share nine times in ten, but another choice of orbitals often changes a share by 10 to 60% of itself, and typically moves a centre by 0.1 eV, or by 0.3 for an early metal's d and 0.7 for a metal's p."}, "notes": ["Our DFT code projects the states on free atoms' orbitals, made orthogonal by Löwdin's method, and our own script averages over energy, so counts and shares are approximate.", "A shell's centre is the mean energy of the middle 80% of its filled states, over all its element's atoms, and its marks are the means around their 10% and 90% points. Its count includes its share of the bonds, so a formally empty shell has one too.", "Energies are from the Fermi level, and states are counted down to −12 eV, or −17 for W 5d. A shell may have gaps between its marks, so its centre is a mean and needn't be a level. Weight in a distant band can pull a mark far out, and the centre too.", "Densities of states are of both spins, and are converged to about 5%, except beside narrow peaks and in dips. Those at the Fermi level are averaged over about 0.1 eV, so beside a steep edge they take in its tail.", "The rest of the states lies in shells that aren't named, such as most elements' outer s, or in no orbital, as between the atoms. Most metals' empty p shells aren't projected on, so their neighbours' counts and shares take in part of that weight.", "These states are calculated without spin–orbit coupling, which would split W 5d.", "The remaining notes are on the crystal's structure and ground state.", "r²SCAN puts the magnetic metals Cr, Fe and Co too low in energy beside many of their compounds, so one that has been made can seem unstable, most of all where that element is among its competing phases.", "r²SCAN can give a metal moments that are too large, or that the real one lacks, and can choose the wrong order."], "values": {"filled_shells": {"W 5d": {"electrons_per_atom": 5.1, "centre_eV": -3.78, "lower_mark_eV": -5.6, "upper_mark_eV": -1.0}, "Co 3d": {"electrons_per_atom": 7.8, "centre_eV": -2.54, "lower_mark_eV": -4.7, "upper_mark_eV": -0.6}, "Ni 3d": {"electrons_per_atom": 8.8, "centre_eV": -2.26, "lower_mark_eV": -4.3, "upper_mark_eV": -0.7}}, "states_at_the_fermi_level_per_eV_per_atom": 0.97, "mean_states_per_eV_per_atom_in_ranges_from_the_fermi_level": {"−1.5 to 0 eV": 1.63, "−0.3 to 0 eV": 1.05, "0 to 0.3 eV": 0.91, "0 to 1.5 eV": 0.78}, "shares_at_the_fermi_level_percent": {"Ni 3d": 59, "Co 3d": 24, "W 5d": 8, "the rest": 9}, "states_at_the_fermi_level_per_eV_per_atom_of_its_element": {"W 5d": 0.7, "Co 3d": 1.05, "Ni 3d": 0.85}}, "structure": {"cell": {"a": 10.706, "b": 3.517, "c": 5.568, "beta": 108.66}, "sites": [["W", "2a", 0, 0, 0], ["Co", "4i", 0.444, 0, 0.6588], ["Ni", "4i", 0.1124, 0, 0.6674], ["Ni", "4i", 0.2239, 0, 0.3366], ["Ni", "4i", 0.3325, 0, 0.9965]], "relaxed_in": "r²SCAN", "starting_structure": "a calculated one from the Alexandria database"}, "ground_state": {"method": "r²SCAN", "program": "our DFT code", "energy_above_hull_meV_per_atom": 95, "magnetic_order": "ferromagnetic"}, "notes_on_the_results": {"notes": ["Within 1.5 eV of the Fermi level the density of states, per eV and atom and averaged over about 0.1 eV, is highest (2.44) at the lower end of that range. Within 1.5 eV of the Fermi level it is lowest (0.51) at +1.35 eV."]}, "run_times": {"this_property": ["Our DFT code, r²SCAN single point with density of states (9 atoms, 847 k-points, 5,200-point k-mesh for the density of states, spin-polarised): 2.1 min on 16 vCPUs (AMD EPYC)."]}}